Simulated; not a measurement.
{"formula": "Ho", "space_group": "P6_3/mmc", "property": "relaxed structure and ground state", "method": {"name": "revPBE+D3", "program": "our DFT code", "in_general": "The crystal is relaxed with density functional theory in our DFT code, a plane-wave PAW code, using revPBE+D3, with spin. That is revPBE, a GGA functional, with the D3(BJ) correction for dispersion forces. DFT starts from a learned potential's guess (PET-MAD or PET-OMat) where that lies near the starting structure, and from the starting structure too where the guess goes far. A few collinear magnetic orders are tried wherever a moment survives, and the relaxation keeps the starting symmetry unless such an order lowers it. All this is at 0 K, for perfectly ordered crystals, without zero-point energy, spin–orbit coupling or a Hubbard U.", "caveats": ["Holding 4f in the core can leave false steps in formation energy against La and Lu, which keep it in the valence. We haven't measured them in revPBE+D3. A frozen 4f shell overstates the lanthanides' contraction. In our r²SCAN tests against measured cells, insulators' volumes were typically 2% too large with Pr or Nd and 1 to 2% too small with Dy to Tm, against 0.5% too large with Y, La or Lu.", "Our PAW files hold the 4f electrons of Ho in the core, as those of a trivalent ion, so its 4f moments and levels are left out unless a method treats that shell by name."]}, "notes": ["Ho is calculated as trivalent, with its 4f electrons held in the core, so their moment and levels are left out. Its PAW file is pslibrary's, regenerated by Quantum ESPRESSO 7.5's atomic code with an added f projector that was set by agreement with VASP.", "Holding 4f in the core can leave false steps in formation energy against La and Lu, which keep it in the valence. We haven't measured them in revPBE+D3. A frozen 4f shell overstates the lanthanides' contraction. In our r²SCAN tests against measured cells, insulators' volumes were typically 2% too large with Pr or Nd and 1 to 2% too small with Dy to Tm, against 0.5% too large with Y, La or Lu."], "structure": {"cell": {"a": 3.548, "c": 5.516}, "sites": [["Ho", "2c", "1/3", "2/3", 0.25]], "relaxed_in": "revPBE+D3", "starting_structure": "a measured one from the Crystallography Open Database", "before_relaxation": {"space_group": "P6_3/mmc", "cell": {"a": 3.577, "c": 5.616}, "sites": [["Ho", "2c", "1/3", "2/3", 0.25]]}}, "values": {"volume_Å3_per_atom": 30.06, "density_g_per_cm3": 9.11, "formation_energy_eV_per_atom": 0.0, "band_gap_eV": 0.0, "magnetic_order_without_4f_moments": "none"}, "measured": ["Measured at an unlisted temperature: a = 3.577 Å and c = 5.616 Å (Spedding et al., Acta Crystallographica, 1956; COD 9010994). The relaxed volume is 3.4% smaller."], "notes_on_the_results": {"notes": ["Relaxed Ho: space group P6_3/mmc, 2 atoms in the primitive cell, 30.06 Å³ per atom, 9.11 g/cm³", "Neighbours: Ho has 12 Ho (6 at 3.44 and 6 at 3.55 Å) [anticuboctahedron].", "Formation energy: 0.000 eV per atom, from hcp Ho (space group P6_3/mmc).", "Magnetism: no moments. No lower state came from starting with parallel or opposed spins. Ho's 4f moment is left out, since its 4f electrons are held in the core.", "Band gap (revPBE+D3): none, so it is a metal. The density of states at the Fermi level, averaged over about 0.1 eV, is 1.72 per eV per atom."]}, "run_times": {"this_calculation": ["Our DFT code, revPBE+D3 single point, 6 runs: from 1 s (2 atoms, 1,152 k-points, light settings) to 14 s (4 atoms, 576 k-points, spin-polarised, light settings) on 4 vCPUs, summing to 44 s.", "Our DFT code, revPBE+D3 relaxation, 2 runs (2 atoms, 4 steps): 5 s (1,764 k-points) and 9 s (4,332 k-points) on 4 vCPUs (AMD EPYC).", "Our DFT code, revPBE+D3 single point with band energies (2 atoms, 847 k-points, bands at 300 k-points): 3 s on 4 vCPUs (AMD EPYC).", "s-dftd3, D3 dispersion energies at several volumes (2 atoms): 1 s on 4 vCPUs (AMD EPYC).", "Together these used 4.1 vCPU-minutes."]}}